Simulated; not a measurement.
{"formula": "Ag3Mo3O9(AsO4)", "space_group": "P-1", "property": "relaxed structure and formation energy", "method": {"name": "r²SCAN", "program": "dft", "known_error": "On oxides and halides in our tests, it missed measured formation enthalpies by 0.07 eV per atom and volumes by 1% on average. Its competing phases and elements may have used any of our builds. Put on one zero, their energies agreed within 0.13 meV per atom in nine of ten, but about one magnetic run in fifty ended in another state."}, "notes": ["A learned potential took the relaxation's first steps, and DFT finished it. No distortion of lower symmetry was looked for, except any that an order of spins or orbitals brings, so the crystal may be unstable against one.", "The hull is built from a list of measured and predicted phases of these elements, in the same method. Most of those were relaxed by a learned potential and then loosely by DFT, which in a few left the potential's cell as it was.", "In our tests the cohesive energies of 22 transition metals missed by 0.4 eV per atom on average, and a compound carries its elements' errors in proportion.", "A label such as Ag1 counts that element's sites, in the structure's order.", "The formation energy is relative to fcc Ag, bcc Mo, black As (not its usual form) and O₂ molecules.", "Our list of phases has no other structure of this formula, so none was compared.", "The relaxed crystal is itself among the listed phases, one from the Materials Project.", "r²SCAN puts Cu's and Ag's filled d levels too high, so such a compound's gap is typically 0.8 to 1.5 eV too narrow, and can close."], "structure": {"cell": {"a": 8.052, "b": 8.166, "c": 9.668, "alpha": 113.57, "beta": 98.67, "gamma": 105.25}, "sites": [["Ag", "2i", 0.0814, 0.3447, 0.0586], ["Ag", "2i", 0.2598, 0.536, 0.5529], ["Ag", "2i", 0.3859, 0.6469, 0.9222], ["Mo", "2i", 0.1164, 0.9492, 0.7386], ["Mo", "2i", 0.3037, 0.0839, 0.2509], ["Mo", "2i", 0.4824, 0.2133, 0.6412], ["As", "2i", 0.0612, 0.7229, 0.3383], ["O", "2i", 0.0232, 0.2653, 0.5106], ["O", "2i", 0.0715, 0.4635, 0.8342], ["O", "2i", 0.0885, 0.9274, 0.3216], ["O", "2i", 0.1109, 0.1782, 0.2399], ["O", "2i", 0.2064, 0.1487, 0.9226], ["O", "2i", 0.2241, 0.7999, 0.7535], ["O", "2i", 0.2433, 0.8824, 0.0739], ["O", "2i", 0.2601, 0.6878, 0.3786], ["O", "2i", 0.2599, 0.0712, 0.6389], ["O", "2i", 0.4051, 0.3139, 0.5244], ["O", "2i", 0.4431, 0.0041, 0.3731], ["O", "2i", 0.4477, 0.6174, 0.1629], ["O", "2i", 0.4582, 0.2594, 0.2309]], "relaxed_in": "r²SCAN", "before_relaxation": {"source": "a calculated one from the Materials Project", "space_group": "P-1", "cell": {"a": 8.185, "b": 8.37, "c": 9.865, "alpha": 113.87, "beta": 99.03, "gamma": 105.65}, "sites": [["Ag", "2i", 0.0897, 0.3491, 0.0583], ["Ag", "2i", 0.2564, 0.5297, 0.5353], ["Ag", "2i", 0.3915, 0.654, 0.9199], ["Mo", "2i", 0.1167, 0.9434, 0.7323], ["Mo", "2i", 0.302, 0.0889, 0.256], ["Mo", "2i", 0.487, 0.2103, 0.6417], ["As", "2i", 0.0532, 0.7233, 0.3313], ["O", "2i", 0.0301, 0.2683, 0.518], ["O", "2i", 0.0809, 0.4606, 0.8458], ["O", "2i", 0.0854, 0.9332, 0.3233], ["O", "2i", 0.1129, 0.1873, 0.2476], ["O", "2i", 0.2101, 0.1395, 0.9202], ["O", "2i", 0.218, 0.7882, 0.7429], ["O", "2i", 0.235, 0.8886, 0.0756], ["O", "2i", 0.252, 0.6847, 0.3694], ["O", "2i", 0.2624, 0.0664, 0.6368], ["O", "2i", 0.4094, 0.3162, 0.5308], ["O", "2i", 0.4416, 0.0083, 0.3769], ["O", "2i", 0.442, 0.6241, 0.1592], ["O", "2i", 0.4615, 0.2621, 0.2368]]}}, "values": {"formation_energy_eV_per_atom": -1.548, "energy_above_hull_meV_per_atom": 0, "cohesive_energy_eV_per_atom": 4.81, "band_gap_eV": 1.8, "gap_is_direct": false, "least_direct_gap_eV": 1.82, "density_g_per_cm3": 5.52, "volume_Å3_per_atom": 13.45, "magnetic_order": "none", "dimensions_of_bonding": 3, "is_polar": false, "nearest_neighbours_Å": {"As–O": 1.68, "Mo–O": 1.71, "Ag–O": 2.21}, "neighbours": {"Ag1": "6 O (2 at 2.21 to 2.27 and 4 at 2.54 to 2.92 Å, the nearest two 172° apart) [1 more O at 3.02 Å]", "Ag2": "7 O (5 at 2.35 to 2.47 and 2 at 2.99 to 3.02 Å) [1 more O at 3.24 Å]", "Ag3": "6 O at 2.31 to 2.79 Å [1 more O at 3.07 Å]", "Mo1 and Mo2": "6 O (4 at 1.71 to 1.94 and 2 at 2.22 to 2.40 Å) [MoO₆ octahedron, uneven bonds, angles 70 to 106°]", "Mo3": "6 O (5 at 1.73 to 2.09 and 1 at 2.38 Å) [MoO₆ octahedron, uneven bonds, angles 70 to 108°]", "As": "4 O (2 at 1.68, 1 at 1.70 and 1 at 1.72 Å) [AsO₄ tetrahedron, angles 106 to 113°]", "O1 and O8": "1 As at 1.68 to 1.72 Å, 1 Mo at 2.09 to 2.22 Å and 1 Ag at 2.35 to 2.46 Å", "O2": "1 As at 1.68 Å and 3 Ag (1 at 2.27, 1 at 2.39 and 1 at 2.71 Å)", "O3": "1 As at 1.70 Å and 2 Mo at 2.23 and 2.26 Å", "O4": "2 Mo at 1.91 and 1.94 Å (120° apart) and 1 Ag at 2.63 Å", "O5": "1 Mo at 1.74 Å and 1 Ag at 2.21 Å (Mo–O–Ag 130°)", "O6": "1 Mo at 1.71 Å and 2 Ag at 2.37 and 2.79 Å", "O7 and O13": "1 Mo at 1.72 to 1.73 Å and 2 Ag at 2.31 to 2.57 Å", "O9": "2 Mo at 1.85 and 1.94 Å (149° apart)", "O10": "2 Mo at 1.77 and 2.40 Å and 2 Ag at 2.35 and 2.99 Å", "O11": "3 Mo (1 at 1.92, 1 at 1.98 and 1 at 2.38 Å, the nearest two 142° apart)", "O12": "1 Mo at 1.73 Å and 3 Ag (1 at 2.43, 1 at 2.75 and 1 at 2.92 Å)"}, "shortest_distances_of_other_pairs_Å": {"Ag–Ag": 3.23, "Ag–As": 3.25, "Mo–Mo": 3.34, "Ag–Mo": 3.58}, "lowest_mixture_of_other_formulas": [{"formula": "MoO3", "space_group": "P2_1/c", "share_of_atoms": 0.6, "formation_energy_eV_per_atom": -2.069, "structure_is_from": "the Materials Project"}, {"formula": "Ag3AsO4", "space_group": "C2/c", "share_of_atoms": 0.4, "formation_energy_eV_per_atom": -0.757, "structure_is_by_analogy": true}], "energy_above_that_mixture_meV_per_atom": -4}, "notes_on_the_results": {"notes": ["Through its 6 O, Ag1 shares edges with 3 Ag, and corners with 2 Ag (Ag–O–Ag 97°), 5 Mo and 2 As. Through its 7 O, Ag2 shares edges with 2 Ag and 4 Mo, and corners with 1 Ag, 2 Mo and 2 As. Through its 6 O, Ag3 shares edges with 4 Ag, and corners with 1 Ag (Ag–O–Ag 97°), 5 Mo and 1 As. Through its 6 O, Mo1 shares edges with 1 Ag and 1 Mo, and corners with 4 Ag, 1 Mo (Mo–O–Mo 149°) and 2 As. Through its 6 O, Mo2 shares edges with 2 Ag and 2 Mo, and corners with 4 Ag, 1 Mo (Mo–O–Mo 142°) and 1 As. Through its 6 O, Mo3 shares edges with 1 Ag and 2 Mo, and corners with 4 Ag, 2 Mo (Mo–O–Mo 142 to 149°) and 1 As. Through its 4 O, As shares corners with 5 Ag and 4 Mo.", "The MoO₃ in the mixture lies 28 meV per atom below a measured form, which is in space group Pnma (COD 9014987).", "No moments survive from a start with parallel spins.", "The band gap is indirect, from a point near k = (0.37, 0.03, 0.31) to a point near k = (−0.5, 0.3, 0.25). At their nearest, the two edges' k-points lie 0.28 Å⁻¹ apart. The least direct gap lies at a point near k = (−0.52, 0.09, 0.3). Here k is in the reciprocal axes of the conventional cell."]}, "run_times": {"relaxation_and_ground_state": ["The learned potential PET-MAD, first guess at the structure, which DFT may not use (40 atoms): 14 s on 4 vCPUs (Intel Xeon).", "r²SCAN single point, 2 runs (40 atoms): 71 s (80 k-points) and 2.1 min (3×3×3 k-mesh, spin-polarised) on 4 vCPUs (Intel Xeon).", "r²SCAN relaxation (40 atoms, 3×3×3 k-mesh, 8 steps): 96 s on 4 vCPUs (Intel Xeon 6975P-C).", "r²SCAN single point with band energies, 3 runs (40 atoms, 18 k-points): from 21 s (bands at 39 k-points) to 36 s (bands at 97 k-points) on 16 vCPUs (AMD EPYC), summing to 80 s.", "Together these used 42 vCPU-minutes."]}}